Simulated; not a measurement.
{"series": "Permittivity and gap: Ruddlesden–Popper Sr₃Ti₂O₇ with 1 M for Ti in 2 formula units, stress-free", "what_changes": "M", "about": "These values are gathered from the members' own records, and the series may have further members that aren't given here. A pair of members is compared in the methods that have both. The methods disagree on it if two put it in opposite orders, each by more than any stated margin, and it's otherwise too close to tell if one is within that margin. Signs are counted likewise. A percentage is null where the mean size is within the margin. Agreement between methods doesn't show that they're right.", "quantities": [{"quantity": "1000 over the mean static permittivity", "methods_and_checks": ["DFT in VASP at 0 K, in small ordered cells, from structures that the learned potential PET-MAD proposed. Each functional has its own relaxations. A ferroelectric cell's permittivity is that of one frozen domain. So a dopant or strain that makes it more polar can lower it here, and yet raise it at room temperature, by bringing the Curie point nearer. No such permittivity has a check against measurements. Of the checks against measurements that bear on such cells, r²SCAN+rVV10 passed 2 and missed 3, as the members' records say. It missed the check of changes with doping and alloying. A doped cell is one arrangement in one shape of cell, either of which can decide the sign of a change."], "members": [{"member": "Hf", "note": "By formal charges, its ions' shifts give a polarisation in µC/cm² of 1.2 in r²SCAN+rVV10, 1.5 in PBEsol and 1.5 in the LDA. Its own record lists a doubt.", "r²SCAN+rVV10": 8.4, "PBEsol": 4.4, "LDA": 11.2}, {"member": "Zr", "note": "By formal charges, its ions' shifts give a polarisation in µC/cm² of 1.4 in r²SCAN+rVV10, 1.7 in PBEsol and 1.7 in the LDA. In PBEsol a direction is too flat to resolve, so the value may be as low as 0. Its own record lists a doubt.", "r²SCAN+rVV10": 7.2, "PBEsol": 3.2, "LDA": 10.2}], "agreement": {"margin": 0.3, "all methods": {"on_each_member's_sign": {"agree": 2, "disagree": 0}, "on_each_pair's_order": {"agree": 1, "disagree": 0}}, "PBEsol against r²SCAN+rVV10": {"on_each_member's_sign": {"agree": 2, "disagree": 0}, "on_each_pair's_order": {"agree": 1, "disagree": 0}, "mean_difference": -4.0, "mean_absolute_difference_as_percent_of_the_mean_size": 51.3, "mean_absolute_difference_in_changes_between_members_as_percent_of_their_mean_size": 0.0}, "LDA against r²SCAN+rVV10": {"on_each_member's_sign": {"agree": 2, "disagree": 0}, "on_each_pair's_order": {"agree": 1, "disagree": 0}, "mean_difference": 2.9, "mean_absolute_difference_as_percent_of_the_mean_size": 37.2, "mean_absolute_difference_in_changes_between_members_as_percent_of_their_mean_size": 16.7}}}, {"quantity": "the permittivity between fields of ±1 MV/cm along the most polarisable axis", "methods_and_checks": ["DFT in VASP at 0 K, in small ordered cells, from structures that the learned potential PET-MAD proposed. Each functional has its own relaxations. Of the checks against measurements that bear on such cells, r²SCAN+rVV10 passed none and missed 1, as the members' records say. A doped cell is one arrangement in one shape of cell, either of which can decide the sign of a change."], "members": [{"member": "Hf", "note": "Its own record lists a doubt.", "r²SCAN+rVV10": 99.1, "PBEsol": 118.0, "LDA": 94.2}, {"member": "Zr", "note": "Its own record lists a doubt.", "r²SCAN+rVV10": 106.0, "PBEsol": 126.0, "LDA": 99.8}], "agreement": {"margin": 3.0, "all methods": {"on_each_member's_sign": {"agree": 2, "disagree": 0}, "on_each_pair's_order": {"agree": 1, "disagree": 0}}, "PBEsol against r²SCAN+rVV10": {"on_each_member's_sign": {"agree": 2, "disagree": 0}, "on_each_pair's_order": {"agree": 1, "disagree": 0}, "mean_difference": 19.5, "mean_absolute_difference_as_percent_of_the_mean_size": 19.0, "mean_absolute_difference_in_changes_between_members_as_percent_of_their_mean_size": 15.9}, "LDA against r²SCAN+rVV10": {"on_each_member's_sign": {"agree": 2, "disagree": 0}, "on_each_pair's_order": {"agree": 1, "disagree": 0}, "mean_difference": -5.55, "mean_absolute_difference_as_percent_of_the_mean_size": 5.4, "mean_absolute_difference_in_changes_between_members_as_percent_of_their_mean_size": 18.8}}}, {"quantity": "the gap, in eV", "methods_and_checks": ["DFT in VASP at 0 K, in small ordered cells, from structures that the learned potential PET-MAD proposed. Each functional has its own relaxations, but for the hybrids and any G₀W₀, which are on the r²SCAN+rVV10 structures. Of the checks against measurements that bear on such cells, HSE06 passed 1 and missed none, as the members' records say. A doped cell is one arrangement in one shape of cell, either of which can decide the sign of a change."], "members": [{"member": "Hf", "note": "Its own record lists a doubt.", "r²SCAN+rVV10": 2.41, "PBEsol": 2.0, "LDA": 2.01, "HSE06": 3.54, "dielectric-dependent hybrid": 3.78}, {"member": "Zr", "note": "Its own record lists a doubt.", "r²SCAN+rVV10": 2.42, "PBEsol": 2.0, "LDA": 2.01, "HSE06": 3.54, "dielectric-dependent hybrid": 3.77}], "agreement": {"margin": 0.02, "all methods": {"on_each_member's_sign": {"agree": 2, "disagree": 0}, "on_each_pair's_order": {"agree": 0, "disagree": 0, "too_close_to_tell": 1}}, "PBEsol against r²SCAN+rVV10": {"on_each_member's_sign": {"agree": 2, "disagree": 0}, "on_each_pair's_order": {"agree": 0, "disagree": 0, "too_close_to_tell": 1}, "mean_difference": -0.415, "mean_absolute_difference_as_percent_of_the_mean_size": 17.2, "mean_absolute_difference_in_changes_between_members_as_percent_of_their_mean_size": null}, "LDA against r²SCAN+rVV10": {"on_each_member's_sign": {"agree": 2, "disagree": 0}, "on_each_pair's_order": {"agree": 0, "disagree": 0, "too_close_to_tell": 1}, "mean_difference": -0.405, "mean_absolute_difference_as_percent_of_the_mean_size": 16.8, "mean_absolute_difference_in_changes_between_members_as_percent_of_their_mean_size": null}, "HSE06 against r²SCAN+rVV10": {"on_each_member's_sign": {"agree": 2, "disagree": 0}, "on_each_pair's_order": {"agree": 0, "disagree": 0, "too_close_to_tell": 1}, "mean_difference": 1.12, "mean_absolute_difference_as_percent_of_the_mean_size": 46.6, "mean_absolute_difference_in_changes_between_members_as_percent_of_their_mean_size": null}, "dielectric-dependent hybrid against r²SCAN+rVV10": {"on_each_member's_sign": {"agree": 2, "disagree": 0}, "on_each_pair's_order": {"agree": 0, "disagree": 0, "too_close_to_tell": 1}, "mean_difference": 1.36, "mean_absolute_difference_as_percent_of_the_mean_size": 56.3, "mean_absolute_difference_in_changes_between_members_as_percent_of_their_mean_size": null}}}]}